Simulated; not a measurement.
{"reaction": "[Zn(C₃H₄N₂)₂(H₂O)₄]²⁺ ⇌ [Zn(C₃H₄N₂)₂(OH)(H₂O)]⁺ + 2 H₂O + H⁺", "what": "Loss of a proton from Zn(II) with 2 × imidazole, at a net charge of +2", "ligand": {"name": "imidazole", "as_a_neutral_molecule": "C₃H₄N₂", "SMILES_without_its_movable_protons,_and_with_its_donors_numbered": "c1c[n-:1]c[n:2]1"}, "about": "An equilibrium in water at 25 °C and infinite dilution, of the sort that decides what wet etches, cleans and polishes dissolve and keep in solution. A complex here has one central atom, and is given in its lowest form found, with whatever number of bound waters that has. Ions and ligands are crossed to fill series, so many of these species would really precipitate, polymerise or react further, or form too slowly to be seen, and none of that is considered.", "series": ["Loss of a proton from M(II) with 2 × imidazole, at a net charge of +2", "Loss of a proton from Zn(II) with 2 × L, at a net charge of +2", "Loss of a proton from Zn(II) with n × imidazole, at a net charge of +2", "Loss of a proton from Zn(II) with 2 × imidazole, at a net charge of q"], "method": {"solvent": "There are two models of the water, both inside a continuum. The fuller one gives each solute 12 explicit outer waters, beyond any that are bound to its centre. The other has no outer waters. The continuum has no hydrogen bonds, and hydrates small or highly charged ions too weakly, so without outer waters a reaction that neutralises charge is often too favourable by many powers of ten.", "structures": "The learned potential OrbMol-v2, with a cheap continuum and corrections from DFT, searched the number of bound waters, the donors, the protons' places, the shape and the conformation. The lowest forms were then relaxed in B3LYP-D4 by PySCF, in C-PCM water with SMD's radii, with def2-SVP on H to F, def2-TZVP on heavier atoms (less the main groups' f functions), and diffuse functions on N, chalcogens and halogens. They were ranked by their free energy in ωB97M-V, the main method, less 8 kJ/mol for each bound water, which is our estimate of its gain from outer waters. The lowest was given outer waters, as were any close second and any likely form with one or two more bound waters, which may last only among outer ones. The lowest of those was then taken, by that method and the potential's vibrations, or by DFT's own where those were in doubt. It's used in every method. The model with no outer waters uses the form from which that cluster was begun, which needn't be its own lowest. Except under its clusters, a species is described below as it is with no outer waters.", "outer_waters": "The learned potential searched about 250 arrangements of the outer waters on that form, and B3LYP-D4 relaxed the whole of the likeliest cluster in which the solute keeps its protons and ligands. Its vibrations are from one-sided differences of DFT's forces, less the potential's estimate of their anharmonic error. A solute X has the chemical potential of X(H₂O)₁₂, less that of (H₂O)₁₂ at a twelfth of the liquid's concentration. One minimum so stands for the liquid's many arrangements. Bound waters may come off as it relaxes, which leaves more than 12 outer ones, and those further ones are subtracted at water's own chemical potential. The solute's conformation isn't searched again among the waters, so it may keep an inner hydrogen bond that they would really open. A free ligand, or an ion with only water's ligands, usually has the mean of two or three independent searches. Any CCSD(T) value with outer waters is ωB97M-V's, plus what CCSD(T) changes in the reaction without them, in which each proton is for this counted as H₃O⁺ less H₂O. There is none if a species has another form among the waters.", "free_energies": "All methods share the terms for nuclear motion: a rigid rotor with B3LYP-D4's unscaled harmonic vibrations, from differences of its forces, with Grimme's free-rotor entropy for modes under about 100 cm⁻¹. Small imaginary wavenumbers, which waters' nearly free turns often give, count as real. The terms include the spin's multiplicity and the symmetry number, which for a complex and its clusters is that of its donors on the nearest ideal polyhedron, halved if it's chiral and its ligand isn't. A linear complex has the whole molecule's, if that is larger. Other forms, conformers and orbital degeneracy aren't counted. Solutes are at 1 mol/L, and water is the pure liquid.", "energies": "Final energies are single points by PySCF, in the def2-TZVPD basis with density fitting, in SMD's continuum of water at 25 °C, with SMD18's radii for Br and I and at least 2 Å for each metal. Elements past Kr have def2's scalar-relativistic core potentials, and there is no other relativity, no spin–orbit coupling and no counterpoise correction. The second continuum is C-PCM, with 1.2 times the van der Waals radii (1.32 Å for H, and at least 2.4 Å for metals) and no surface tensions. The values in a vacuum are on the same structures. There most ions with two or more negative charges don't bind their last electrons, which only the basis holds in.", "water": "With outer waters, a water molecule's chemical potential is the step from (H₂O)₁₂ to (H₂O)₁₃, by the means of about 16 searches of each. Without them, it's that of one molecule in the continuum, at 55.34 mol/L.", "protons": "With outer waters, the proton's chemical potential is calculated, as the step from (H₂O)₁₂ to H⁺(H₂O)₁₂. Without them it isn't calculated: its hydration free energy is −1112.5 kJ/mol, which Tissandier and colleagues derived from measurements (as given by Kelly, Cramer and Truhlar, J. Phys. Chem. B 111, 408).", "properties": "Charges, spins and Wiberg's bond orders are of ωB97M-V's orbitals in SMD, in intrinsic atomic orbitals that are built on the free atoms' Hartree–Fock orbitals. The frontier levels are that calculation's too, where the lowest empty one is often a diffuse state, and the dipole is about the centre of mass.", "tests": "Of 464 species that were searched again with twice the starts, 13 came out over 14 kJ/mol lower with outer waters, which is 2.5 powers of ten in a constant, and 13 as much higher. The largest fall was 25 kJ/mol. Of 925 searches of outer waters on ions that had several, 1 ended over 25 kJ/mol above their middle one, or the lower of two. Such a stray is left out, but wouldn't be noticed in a complex with a ligand, which nearly always has only one. In 189 reactions with no outer waters, ωB97M-V/def2-QZVPPD was 2.9 kJ/mol from the main method on average (4.2% of their free energies' mean size). In 189 reactions with no outer waters, ωB97M-V by Psi4 was 0.9 kJ/mol from the main method on average (1.3% of their free energies' mean size).", "runs": "The runs below include those on rival forms, whose warnings needn't apply to the forms that are used."}, "results": [{"model": "with 12 outer waters", "equation": "[Zn(C₃H₄N₂)₂(H₂O)₄]²⁺ ⇌ [Zn(C₃H₄N₂)₂(OH)(H₂O)]⁺ + 2 H₂O + H⁺", "known_error": "Against 183 pKa values of complexes and oxoacids that were measured, or follow from measured constants, ωB97M-V's values with 12 outer waters were 1.6 powers of ten off on average (26% of their mean size), with a mean error of −0.3. The other methods' average misses were: PBE0-D3(BJ) 2.2, r²SCAN-D4 2.6, CCSD(T) 2.1 (on 81). Between like-charged cases that differ only in the ion or the ligand, the 1548 changes were off by 55% of their measured mean size, and 90% of the 1221 of a power of ten or more had the right sign. Within one oxidation state, the 563 changes were off by 80% of their measured mean size, and 85% of the 362 of a power of ten or more had the right sign. The check of ωB97M-V, whose marks were 2 powers of ten, 50% and 85%, was missed. For the 27 with this case's charges, the mean error was −0.4, with a standard deviation of 1.6. For the 5 with this ion, the mean error was −0.3, with a standard deviation of 2.0. Too few have this ligand to give an error for those.", "scatter": "Independent searches of one solute's outer waters scatter by about 6 kJ/mol, which here is a standard deviation of about 1.4 in the value.", "pKa": {"ωB97M-V": 8.3, "PBE0-D3(BJ)": 2.3, "r²SCAN-D4": 4.8}, "agreement": "The 3 methods agree in sign, and span 6.0, or 72% of ωB97M-V's value. They share the structures and the model of the water, whose errors aren't in that spread."}, {"model": "with no outer waters", "equation": "[Zn(C₃H₄N₂)₂(H₂O)₄]²⁺ ⇌ [Zn(C₃H₄N₂)₂(OH)(H₂O)]⁺ + 2 H₂O + H⁺", "known_error": "Against 184 pKa values of complexes and oxoacids that were measured, or follow from measured constants, ωB97M-V's values with no outer waters were 3.7 powers of ten off on average (61% of their mean size), with a mean error of −1.6. The other methods' average misses were: PBE0-D3(BJ) 3.7, r²SCAN-D4 3.6, LC-ωPBE-D3(BJ) 3.8, CCSD(T) 4.3 (on 98). Between like-charged cases that differ only in the ion or the ligand, the 1583 changes were off by 91% of their measured mean size, and 87% of the 1256 of a power of ten or more had the right sign. Within one oxidation state, the 564 changes were off by 118% of their measured mean size, and 85% of the 363 of a power of ten or more had the right sign. The check of ωB97M-V, whose marks were 2 powers of ten, 50% and 85%, was missed. For the 27 with this case's charges, the mean error was −3.1, with a standard deviation of 2.6. For the 5 with this ion, the mean error was −0.3, with a standard deviation of 3.6. Too few have this ligand to give an error for those.", "pKa": {"ωB97M-V": 4.0, "PBE0-D3(BJ)": 5.2, "r²SCAN-D4": 5.7, "LC-ωPBE-D3(BJ)": 4.1}, "agreement": "The 4 methods agree in sign, and span 1.7, or 43% of ωB97M-V's value. They share the structures and the model of the water, whose errors aren't in that spread.", "in_another_continuum": {"ωB97M-V in C-PCM": 5.4}}], "free_energy's_parts_kJ_per_mol": {"ωB97M-V energy in a vacuum": 839.8, "ωB97M-V SMD solvation": 405.8, "the protons' cited hydration": -1112.5, "B3LYP-D4 nuclear motion, with spin and symmetry": -110.2, "total with no outer waters": 22.8, "ωB97M-V change to the model with outer waters": 24.6, "total with 12 outer waters": 47.4}, "species": [{"species": "[Zn(C₃H₄N₂)₂(H₂O)₄]²⁺", "spin": "singlet", "coordination_number": 6, "shape": "octahedral", "opposite_each_other": ["H₂O and H₂O", "H₂O and ring N of C₃H₄N₂", "H₂O and ring N of C₃H₄N₂"], "bonds_to_the_centre": [{"donor": "ring N of C₃H₄N₂", "B3LYP-D4_lengths_Å": [2.069, 2.072], "ωB97M-V_bond_orders": [0.17, 0.16]}, {"donor": "H₂O", "B3LYP-D4_lengths_Å": [2.188, 2.191, 2.21, 2.216], "ωB97M-V_bond_orders": [0.09, 0.09, 0.09, 0.09]}], "ωB97M-V_charges_e": {"Zn": 1.55, "C₃H₄N₂, on average": 0.11, "H₂O, on average": 0.06}, "the_ligands'_movable_protons_are_on": {"ring N": 2}, "most_positive_proton": {"on": "O", "ωB97M-V_charge_e": 0.43, "B3LYP-D4_bond_length_Å": 0.971}, "ωB97M-V_levels_eV": {"highest filled": -9.268, "lowest empty": 0.371}, "ωB97M-V_dipole_D": 8.25, "ωB97M-V_SMD_solvation_energy_kJ_per_mol": -745.7, "B3LYP-D4_zero_point_energy_kJ_per_mol": 639.6, "symmetry_number": 2, "searched": {"relaxations by the learned potential": 220, "constitutions ranked by DFT": 10, "forms that DFT began to relax": 9}, "other_forms": [{"form": "[Zn(C₃H₄N₂)₂(H₂O)₃]²⁺", "spin": "singlet", "shape": "trigonal bipyramidal", "donors": {"ring N of C₃H₄N₂": 2, "H₂O": 3}, "the_ligands'_movable_protons_are_on": {"ring N": 2}, "free_energy_above_it_with_no_outer_waters_kJ_per_mol": {"ωB97M-V": -3.4, "PBE0-D3(BJ)": -7.9, "r²SCAN-D4": -3.1, "LC-ωPBE-D3(BJ)": -11.7}}, {"form": "[Zn(C₃H₄N₂)₂(H₂O)₂]²⁺", "spin": "singlet", "shape": "tetrahedral", "donors": {"ring N of C₃H₄N₂": 2, "H₂O": 2}, "the_ligands'_movable_protons_are_on": {"ring N": 2}, "free_energy_above_it_with_no_outer_waters_kJ_per_mol": {"ωB97M-V": -4.2, "PBE0-D3(BJ)": -13.1, "r²SCAN-D4": -1.5, "LC-ωPBE-D3(BJ)": -20.0}}], "B3LYP-D4_harmonic_wavenumbers_cm⁻¹": "18 31 36 47 67 76 87 97 113 114 123 129 136 146 151 155 157 186 188 193 201 235 252 265 293 367 380 391 397 520 523 525 532 619 621 660 661 692 695 766 768 863 863 895 895 932 933 959 960 1072 1073 1096 1102 1136 1138 1199 1201 1277 1279 1375 1375 1457 1457 1533 1537 1576 1577 1578 1579 1580 1582 3272 3275 3288 3288 3292 3293 3596 3596 3752 3753 3754 3756 3831 3831 3832 3834", "B3LYP-D4_atoms_Å": "Zn 0.000 0.000 0.000; C 0.208 0.027 4.256; C 0.433 0.578 3.019; N -0.105 -0.252 2.053; C -0.643 -1.284 2.691; N -0.472 -1.147 4.021; H 0.466 0.358 5.258; H 0.942 1.502 2.760; H -1.151 -2.128 2.230; C 3.718 -2.054 0.059; C 2.620 -1.481 0.648; N 1.795 -0.972 -0.337; C 2.381 -1.231 -1.500; N 3.543 -1.883 -1.296; H 4.588 -2.557 0.473; H 2.369 -1.400 1.702; H 2.000 -0.965 -2.483; O -0.242 0.422 -2.156; O -1.934 1.073 0.129; O 0.987 1.953 0.113; O -1.190 -1.786 -0.425; H -2.078 1.756 -0.544; H -1.124 0.204 -2.500; H 1.742 2.044 -0.490; H -2.112 -1.596 -0.664; H -0.797 -1.804 4.729; H 0.414 2.713 -0.080; H -2.077 1.518 0.980; H -0.841 -2.316 -1.160; H 4.180 -2.196 -2.028; H -0.111 1.358 -2.376", "forms_compared_with_outer_waters": {"about": "Each is from its own search, and as DFT left it. Their free energies are by ωB97M-V and the learned potential's vibrations, and are unsure by about 10 kJ/mol. ", "forms": [{"form": "[Zn(C₃H₄N₂)₂(H₂O)₄]²⁺", "spin": "singlet", "shape": "octahedral", "donors": {"ring N of C₃H₄N₂": 2, "H₂O": 4}, "the_ligands'_movable_protons_are_on": {"ring N": 2}, "free_energy_kJ_per_mol": 0}, {"form": "[Zn(C₃H₄N₂)₂(H₂O)₃]²⁺", "spin": "singlet", "shape": "trigonal bipyramidal", "donors": {"ring N of C₃H₄N₂": 2, "H₂O": 3}, "the_ligands'_movable_protons_are_on": {"ring N": 2}, "free_energy_kJ_per_mol": 14}]}, "its_clusters_with_outer_waters": [{"hydrogen_bonds_given_to_the_outer_waters": 9, "hydrogen_bonds_taken_from_them": 2, "ωB97M-V_charge_on_them_e": 0.46, "B3LYP-D4_bonds_to_the_centre_Å": {"ring N of C₃H₄N₂": [2.088, 2.096], "H₂O": [2.173, 2.177, 2.221, 2.239]}, "ωB97M-V_chemical_potential_less_that_with_no_outer_waters_kJ_per_mol": -22.6}], "the_first_cluster's_B3LYP-D4_atoms_Å": "Zn 0.000 0.000 0.000; C 0.640 -0.558 4.196; C 0.900 0.049 2.991; N 0.074 -0.493 2.028; C -0.668 -1.410 2.640; N -0.354 -1.477 3.948; H 1.066 -0.419 5.186; H 1.618 0.830 2.757; H -1.429 -2.028 2.169; C 2.391 -3.437 -0.883; C 1.591 -2.668 -0.073; N 1.249 -1.510 -0.744; C 1.829 -1.573 -1.934; N 2.528 -2.722 -2.052; H 2.866 -4.403 -0.735; H 1.243 -2.869 0.936; H 1.766 -0.826 -2.720; O -0.214 0.718 -2.110; O -1.400 1.641 0.526; O 1.667 1.378 0.206; O -1.790 -1.203 -0.298; H -1.764 2.112 -0.254; H -0.617 0.030 -2.693; H 1.946 1.702 -0.683; H -2.434 -0.690 -0.828; H -0.786 -2.113 4.640; H 1.392 2.184 0.696; H -2.179 1.319 1.055; H -1.601 -2.005 -0.840; H 3.062 -3.007 -2.871; H -0.821 1.490 -2.165; O -5.172 -0.295 0.020; H -5.292 -1.252 0.113; H -4.629 -0.185 -0.793; O 0.527 4.340 -1.392; H 0.550 4.198 -0.421; H 1.183 3.707 -1.751; O -1.761 2.971 -1.876; H -0.982 3.580 -1.762; H -2.394 3.430 -2.448; O -3.483 0.247 -2.124; H -3.103 1.138 -2.057; H -2.920 -0.225 -2.780; O -1.283 -3.329 -1.970; H -1.951 -4.058 -2.027; H -0.423 -3.760 -1.848; O 4.333 0.788 -3.274; H 4.357 0.631 -4.231; H 4.295 -0.100 -2.883; O 0.373 3.545 1.307; H -0.401 2.935 1.234; H 0.350 3.929 2.195; O -1.564 -1.151 -3.577; H -1.432 -2.020 -3.124; H -1.439 -1.308 -4.524; O 2.094 2.158 -2.387; H 2.885 1.698 -2.752; H 1.332 1.552 -2.530; O -3.488 0.707 1.943; H -3.977 1.393 2.423; H -4.133 0.336 1.291; O -1.573 -3.276 5.793; H -0.938 -3.840 6.262; H -2.086 -2.851 6.499; O -3.147 -5.314 -2.114; H -3.686 -5.272 -2.921; H -3.790 -5.262 -1.389"}, {"species": "[Zn(C₃H₄N₂)₂(OH)(H₂O)]⁺", "spin": "singlet", "coordination_number": 4, "shape": "distorted tetrahedral", "bonds_to_the_centre": [{"donor": "ring N of C₃H₄N₂", "B3LYP-D4_lengths_Å": [2.01, 2.012], "ωB97M-V_bond_orders": [0.18, 0.19]}, {"donor": "OH", "B3LYP-D4_lengths_Å": [1.908], "ωB97M-V_bond_orders": [0.24]}, {"donor": "H₂O", "B3LYP-D4_lengths_Å": [2.134], "ωB97M-V_bond_orders": [0.1]}], "ωB97M-V_charges_e": {"Zn": 1.53, "C₃H₄N₂, on average": 0.12, "H₂O": 0.06, "OH": -0.83}, "the_ligands'_movable_protons_are_on": {"ring N": 2}, "most_positive_proton": {"on": "O", "ωB97M-V_charge_e": 0.436, "B3LYP-D4_bond_length_Å": 0.972}, "ωB97M-V_levels_eV": {"highest filled": -9.37, "lowest empty": 0.575}, "ωB97M-V_dipole_D": 8.67, "ωB97M-V_SMD_solvation_energy_kJ_per_mol": -278.2, "B3LYP-D4_zero_point_energy_kJ_per_mol": 480.5, "symmetry_number": 1, "searched": {"relaxations by the learned potential": 220, "constitutions ranked by DFT": 12, "forms that DFT began to relax": 9}, "other_forms": [{"form": "[Zn(C₃H₄N₂)₂(OH)(H₂O)₂]⁺", "spin": "singlet", "shape": "trigonal bipyramidal", "donors": {"ring N of C₃H₄N₂": 2, "H₂O": 2, "OH": 1}, "the_ligands'_movable_protons_are_on": {"ring N": 2}, "free_energy_above_it_with_no_outer_waters_kJ_per_mol": {"ωB97M-V": 12.3, "PBE0-D3(BJ)": 16.1, "r²SCAN-D4": 10.6, "LC-ωPBE-D3(BJ)": 18.4}}], "B3LYP-D4_harmonic_wavenumbers_cm⁻¹": "13i 22 30 49 56 70 87 110 117 147 154 180 192 236 264 294 412 508 557 621 622 656 659 690 692 695 764 768 862 863 893 896 933 933 964 965 1076 1078 1100 1101 1139 1141 1204 1206 1283 1284 1373 1375 1458 1458 1539 1542 1580 1580 1582 3270 3272 3281 3281 3293 3293 3594 3594 3748 3816 3822", "B3LYP-D4_atoms_Å": "Zn 0.000 0.000 0.000; C -1.683 -3.245 2.069; C -0.877 -2.138 1.990; N -0.963 -1.616 0.712; C -1.803 -2.390 0.031; N -2.253 -3.381 0.823; H -1.898 -3.932 2.883; H -0.248 -1.686 2.753; H -2.097 -2.258 -1.008; C -1.725 0.702 -3.760; C -1.796 0.453 -2.414; N -0.511 0.353 -1.912; C 0.321 0.538 -2.932; N -0.381 0.750 -4.060; H -2.493 0.846 -4.515; H -2.670 0.339 -1.778; H 1.408 0.525 -2.885; O -1.183 1.505 0.944; O 1.846 0.302 0.376; H 2.089 -0.072 1.234; H -0.828 2.404 0.849; H 0.022 0.919 -4.981; H -2.908 -4.109 0.539; H -1.313 1.381 1.898", "forms_compared_with_outer_waters": {"about": "Each is from its own search, and as DFT left it. Their free energies are by ωB97M-V and the learned potential's vibrations, and are unsure by about 10 kJ/mol. ", "forms": [{"form": "[Zn(C₃H₄N₂)₂(OH)(H₂O)]⁺", "spin": "singlet", "shape": "tetrahedral", "donors": {"ring N of C₃H₄N₂": 2, "H₂O": 1, "OH": 1}, "the_ligands'_movable_protons_are_on": {"ring N": 2}, "free_energy_kJ_per_mol": 0}, {"form": "[Zn(C₃H₄N₂)₂(OH)(H₂O)₂]⁺", "spin": "singlet", "shape": "trigonal bipyramidal", "donors": {"ring N of C₃H₄N₂": 2, "H₂O": 2, "OH": 1}, "the_ligands'_movable_protons_are_on": {"ring N": 2}, "free_energy_kJ_per_mol": 26}]}, "its_clusters_with_outer_waters": [{"hydrogen_bonds_given_to_the_outer_waters": 4, "hydrogen_bonds_taken_from_them": 2, "ωB97M-V_charge_on_them_e": 0.08, "B3LYP-D4_bonds_to_the_centre_Å": {"ring N of C₃H₄N₂": [2.005, 2.009], "OH": [1.947], "H₂O": [2.04]}, "ωB97M-V_chemical_potential_less_that_with_no_outer_waters_kJ_per_mol": -23.1}], "the_first_cluster's_B3LYP-D4_atoms_Å": "Zn 0.000 0.000 0.000; C -2.788 -2.474 1.930; C -1.957 -1.381 1.895; N -1.313 -1.358 0.672; C -1.748 -2.413 -0.014; N -2.638 -3.106 0.717; H -3.459 -2.848 2.698; H -1.779 -0.622 2.652; H -1.439 -2.687 -1.021; C -1.871 1.302 -3.525; C -1.888 0.702 -2.289; N -0.621 0.785 -1.742; C 0.140 1.419 -2.629; N -0.583 1.746 -3.714; H -2.650 1.447 -4.269; H -2.710 0.224 -1.762; H 1.197 1.641 -2.517; O -0.095 1.550 1.323; O 1.837 -0.607 -0.219; H 2.070 -1.311 0.402; H 0.474 2.307 1.029; H -0.200 2.246 -4.540; H -3.124 -3.970 0.413; H 0.201 1.298 2.242; O 0.971 4.634 -2.003; H 1.598 4.259 -2.669; H 0.091 4.369 -2.311; O 1.532 3.507 0.387; H 1.762 4.231 0.989; H 1.300 3.936 -0.481; O 0.635 0.713 3.745; H 1.454 0.163 3.624; H 0.888 1.411 4.368; O -0.190 -2.032 -3.677; H -0.867 -1.403 -3.386; H 0.660 -1.659 -3.344; O 2.722 3.560 -3.837; H 3.113 2.714 -3.476; H 3.477 4.124 -4.063; O 2.861 -0.797 3.344; H 2.685 -1.466 2.666; H 3.544 -0.198 2.945; O 3.763 1.318 -2.787; H 3.719 1.453 -1.809; H 3.251 0.490 -2.923; O 3.409 1.500 -0.050; H 2.814 0.688 -0.074; H 2.797 2.253 0.114; O 4.648 0.981 2.304; H 4.258 1.205 1.417; H 5.526 0.620 2.113; O 2.273 -1.088 -2.762; H 2.892 -1.829 -2.845; H 2.125 -0.974 -1.768; O -4.001 -5.467 -0.056; H -3.434 -6.255 -0.055; H -4.369 -5.436 -0.954; O 0.774 3.180 -5.722; H 1.104 2.639 -6.455; H 1.554 3.320 -5.131"}], "run_times": ["a search by a learned potential (OrbMol-v2, with a cheap continuum), with single points and forces by B3LYP-D4 in C-PCM water in PySCF, 2 runs (30 to 31 atoms): 554 to 749 s each on 16 vCPUs (AMD EPYC, Intel Xeon).", "relaxation of the likeliest forms by B3LYP-D4 in C-PCM water, in PySCF, 2 runs (30 to 31 atoms): 909 to 956 s each on 16 vCPUs (AMD EPYC).", "a search by a learned potential (OrbMol-v2, with a cheap continuum), with single points by B3LYP-D4 in C-PCM water in PySCF (3 atoms): 18 s on 8 vCPUs (AMD EPYC).", "relaxation of the likeliest forms by B3LYP-D4 in C-PCM water, in PySCF (3 atoms): 17 s on 4 vCPUs (AMD EPYC).", "vibrations by B3LYP-D4 in C-PCM water, in PySCF (3 atoms): 5 s on 4 vCPUs (AMD EPYC).", "def2-TZVPD single points in PySCF, in four functionals in SMD water, and in ωB97M-V also in C-PCM and a vacuum, 6 runs (3 to 25 atoms): 11 to 1,417 s each on 4 vCPUs (AMD EPYC, Intel Xeon).", "def2-TZVPD single points in PySCF, in four functionals in SMD water, and in ωB97M-V also in C-PCM and a vacuum, 4 runs (27 to 31 atoms): 722 to 984 s each on 8 vCPUs (AMD EPYC).", "vibrations by B3LYP-D4 in C-PCM water, in PySCF, 6 runs (24 to 31 atoms): 705 to 1,905 s each on 16 vCPUs (AMD EPYC).", "a search of outer waters by a learned potential (OrbMol-v2, with a cheap continuum), 4 runs (60 to 67 atoms): 1,265 to 1,915 s each on 32 vCPUs (AMD EPYC).", "relaxation with outer waters by B3LYP-D4 in C-PCM water, in PySCF, 3 runs (63 to 67 atoms): 1,164 to 2,116 s each on 32 vCPUs (AMD EPYC).", "def2-TZVPD single points in PySCF, in three functionals in SMD water, 4 runs (60 to 67 atoms): 950 to 1,723 s each on 32 vCPUs (AMD EPYC, Intel Xeon).", "vibrations with outer waters by B3LYP-D4 in C-PCM water, in PySCF, 7 runs (60 to 67 atoms): 2,349 to 4,412 s each on 32 vCPUs (AMD EPYC, Intel Xeon).", "relaxation of the likeliest forms by B3LYP-D4 in C-PCM water, in PySCF (24 atoms): 163 s on 8 vCPUs (AMD EPYC).", "a search for forms with more bound waters by a learned potential (OrbMol-v2, with a cheap continuum), with single points by B3LYP-D4 in C-PCM water in PySCF (30 atoms): 136 s on 8 vCPUs (AMD EPYC).", "relaxation with outer waters by B3LYP-D4 in C-PCM water, in PySCF (60 atoms): 1,411 s on 16 vCPUs (AMD EPYC)."]}